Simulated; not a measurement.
{"formula": "Mo3Sb7", "space_group": "Im-3m", "property": "sound speeds, the Debye temperature, and rough estimates of the thermal conductivity", "method": {"name": "Christoffel's equation for sound, starting from the crystal as relaxed in vdW-DF2", "program": "VASP 6.6.1", "run_in": "vdW-DF2", "by_quantity": ["Debye temperature, longitudinal speed of sound, transverse speed of sound: vdW-DF2, from the elastic constants"], "in_general": "The elastic constants, from strained cells in the ground state's own method, give the speeds and the Debye temperature. Cahill's model gives the conductivity of a glass, and Slack's formula a rough one for the crystal, with no scattering calculated and the anharmonicity guessed from Poisson's ratio. In our test on 51 measured crystals, with r²SCAN's elastic constants, Slack's was typically off by a factor of 2.6, either way. The ground state's own program gives the stresses. Our own scripts fit the elastic constants to them, and apply the published formulas."}, "values": {"longitudinal_sound_speed_of_a_polycrystal_in_km/s": 4.13, "shear_sound_speed_of_a_polycrystal_in_km/s": 2.25, "Debye_mean_of_the_sound_speeds_in_km/s": 2.51, "highest_sound_speed_in_any_direction_in_km/s": 4.26, "lowest_sound_speed_in_any_direction_in_km/s": 2.02, "acoustic_impedance_of_a_polycrystal_in_MRayl": 31.1, "Debye_temperature_from_the_elastic_constants_in_K": 255, "least_lattice_thermal_conductivity_at_300_K_by_Cahill's_model_in_W/(m_K)": 0.53, "lattice_thermal_conductivity_at_300_K_by_Slack's_formula_in_W/(m_K)": null}, "structure": {"cell": {"a": 10.018}, "sites": [["Mo", "12e", 0.342, 0, 0], ["Sb", "12d", 0.25, 0, 0.5], ["Sb", "16f", 0.1602, 0.1602, 0.1602]], "relaxed_in": "vdW-DF2", "starting_structure": "a calculated one from the Alexandria database"}, "notes_on_the_results": {"notes": ["Sound, from the elastic constants by VASP's vdW-DF2: in a polycrystal 4.13 km/s lengthwise and 2.25 in shear, from a bulk modulus of 77.6 GPa, a shear modulus of 38.2 GPa and a density of 7.53 g/cm³. Its acoustic impedance is 31.1 MRayl.", "The three waves' speeds in km/s are 3.97, 2.42 and 2.42 along a. Over all directions they range from 2.02 to 4.26.", "Debye temperature: 255 K, from a mean speed of 2.51 km/s, which is over the single crystal's directions and weights the slowest waves most.", "Cahill's model gives 0.53 W/(m K) at 300 K for the conductivity that its lattice would have as a glass, which is roughly the least that it could have.", "In vdW-DF2 it is a metal, whose electrons carry and scatter heat, so Slack's estimate is left out."]}, "run_times": {"this_calculation": ["The learned potential PET-OMat, finite-difference Hessian to precondition DFT's relaxation, 2 runs (20 atoms): 13 to 14 s each on 4 vCPUs (AMD EPYC).", "VASP, vdW-DF2 relaxation in a fixed cell for the elastic constants, 2 runs (20 atoms, 7×7×7 k-mesh, 6 steps): 67 to 81 min each on 32 vCPUs.", "Together these used 79 vCPU-hours."]}}